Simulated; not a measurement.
{"formula": "SmPN3", "space_group": "C2/c", "property": "relaxed structure and formation energy", "method": {"name": "r²SCAN", "program": "our DFT code", "known_error": "On compounds of trivalent lanthanides with 4f in the core in our tests, it missed measured volumes by 1.5% and five formation enthalpies by 0.1 eV per atom on average. Its competing phases and elements may have used any of our builds. Put on one zero, their energies agreed within 0.13 meV per atom in nine of ten, but about one magnetic run in fifty ended in another state."}, "notes": ["A learned potential took the relaxation's first steps, and DFT finished it. No distortion of lower symmetry was looked for, except any that an order of spins or orbitals brings, so the crystal may be unstable against one.", "The hull is built from a list of measured and predicted phases of these elements, in the same method. Most of those were relaxed by a learned potential and then loosely by DFT, which in a few left the potential's cell as it was.", "A label such as Sm1 counts that element's sites, in the structure's order.", "The formation energy is relative to rhombohedral Sm, black P (measured enthalpies usually start from red P or else from white P, which lies higher) and N₂ molecules.", "Our list of phases has no other structure of this formula, so none was compared.", "Sm is calculated as trivalent, with its 4f electrons held in the core, so their moment and levels are left out. Its PAW file is pslibrary's, regenerated with an added f projector that was set by agreement with VASP.", "Holding 4f in the core leaves false steps in formation energy from one lanthanide to the next. The energy above the hull mostly cancels these steps. A frozen 4f shell overstates the lanthanides' contraction. In our r²SCAN tests against measured cells, insulators' volumes were typically 2% too large with Pr or Nd and 1 to 2% too small with Dy to Tm, against 0.5% too large with Y, La or Lu. Sm's empty 4f level may really lie below the conduction band, and narrow the gap.", "The gap in r²SCAN is typically 20 to 30% too narrow, by our tests."], "values": {"formation_energy_eV_per_atom": -1.007, "energy_above_hull_meV_per_atom": 251, "band_gap_eV": 1.36, "gap_is_direct": false, "least_direct_gap_eV": 1.64, "density_g_per_cm3": 5.92, "volume_Å3_per_atom": 12.54, "magnetic_order_without_4f_moments": "none", "dimensions_of_bonding": 3, "is_polar": false, "nearest_neighbours_Å": {"N–N": 1.53, "P–N": 1.59, "Sm–N": 2.39}, "neighbours": {"Sm1": "10 N (6 at 2.55 to 2.58 and 4 at 2.94 to 3.17 Å) and 4 Sm (2 at 3.25 and 2 at 3.32 Å)", "Sm2": "8 N at 2.39 to 2.68 Å", "P": "4 N at 1.59 to 1.69 Å", "N1": "1 N at 1.53 Å, 1 P at 1.69 Å (N–N–P 123°) and 3 Sm (1 at 2.46, 1 at 2.58 and 1 at 2.68 Å)", "N2": "1 P at 1.59 Å and 4 Sm (3 at 2.47 to 2.58 and 1 at 2.94 Å)", "N3": "2 P at 1.64 and 1.65 Å (127° apart) and 2 Sm at 2.39 and 3.17 Å"}, "shortest_distances_of_other_pairs_Å": {"Sm–P": 3.21}, "lowest_mixture_of_other_formulas": [{"formula": "Sm2P3N7", "space_group": "P-42_1m", "share_of_atoms": 0.8, "formation_energy_eV_per_atom": -1.28, "structure_is_by_analogy": true}, {"formula": "SmN", "space_group": "Fm-3m", "share_of_atoms": 0.133, "formation_energy_eV_per_atom": -1.745, "structure_is_from": "the Materials Project"}, {"formula": "N2", "space_group": "Pa-3", "share_of_atoms": 0.067, "formation_energy_eV_per_atom": -0.016, "structure_is_from": "the Materials Project"}], "energy_above_that_mixture_meV_per_atom": 251}, "structure": {"cell": {"a": 9.053, "b": 11.345, "c": 4.891, "beta": 93.03}, "sites": [["Sm", "4e", 0, 0.0943, 0.25], ["Sm", "4e", 0, 0.7073, 0.25], ["P", "8f", 0.1945, 0.4278, 0.318], ["N", "8f", 0.0836, 0.3116, 0.2338], ["N", "8f", 0.1364, 0.1049, 0.7183], ["N", "8f", 0.1567, 0.4529, 0.6382]], "relaxed_in": "r²SCAN", "before_relaxation": {"source": "a calculated one from the Alexandria database", "space_group": "C2/c", "cell": {"a": 9.1, "b": 11.402, "c": 4.934, "beta": 93.48}, "sites": [["Sm", "4e", 0, 0.094, 0.25], ["Sm", "4e", 0, 0.7073, 0.25], ["P", "8f", 0.195, 0.4278, 0.32], ["N", "8f", 0.0829, 0.3123, 0.2332], ["N", "8f", 0.1357, 0.1054, 0.7142], ["N", "8f", 0.1578, 0.4525, 0.6398]]}}, "notes_on_the_results": {"notes": ["Through its 10 N, Sm1 shares faces with 4 Sm, edges with 3 Sm and 4 P, and corners with 2 Sm and 4 P. Through its 8 N, Sm2 shares faces with 2 Sm, edges with 3 Sm and 2 P, and corners with 2 Sm and 6 P. Through its 4 N, P shares edges with 3 Sm, and corners with 5 Sm and 2 P (P–N–P 127°).", "The relaxed crystal is itself among the listed phases, one from Alexandria.", "No moments survive from a start with parallel spins.", "The band gap is indirect, from a point near k = (0.05, 0.06, 0.46) to Γ. The least direct gap lies at Γ. Here k is in the reciprocal axes of the conventional cell."]}, "run_times": {"relaxation_and_ground_state": ["The learned potential PET-OMat, first guess at the structure, which DFT may not use (20 atoms): 8 s on 4 vCPUs (Intel Xeon).", "Our DFT code, r²SCAN single point, 2 runs (20 atoms): 12 s (168 k-points) and 21 s (45 k-points, spin-polarised) on 4 vCPUs.", "Our DFT code, r²SCAN relaxation (20 atoms, 45 k-points, 6 steps): 30 s on 4 vCPUs (Intel Xeon Platinum 8488C).", "Our DFT code, r²SCAN single point with band energies, 3 runs (20 atoms, 45 k-points): from 12 s (bands at 10 k-points) to 64 s (bands at 96 k-points) on 4 vCPUs (Intel Xeon), summing to 98 s.", "Together these used 11 vCPU-minutes."]}}